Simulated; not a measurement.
{"formula": "Mg2AgGa3", "space_group": "Fmmm", "property": "Bader charges", "method": {"name": "r²SCAN, with Bader's analysis of the density", "program": "our DFT code", "known_error": "In our tests on over 100 crystals, our DFT code's and VASP's mean charges of an element differed by 0.01 e in the median, and by about 0.3 e at most, in perchlorates, where our DFT code's match a calculation with all the electrons."}, "notes": ["Sites are numbered by element in the order of the structure's list, and are given only where an element's atoms differ by 0.05 e or more.", "A Bader charge is not an oxidation state: in a salt it's usually smaller, and in an alloy it also counts how the atoms share the space.", "Our own script averages the atoms' charges, and gives any maximum of the density on a bond between two like atoms of a non-metal or metalloid to those atoms.", "Electrons between the atoms, as in an electride, count as an atom's unless the density has a maximum there."], "values": {"mean_charges_e": {"Mg": 1.58, "Ag": -1.11, "Ga": -0.69}, "charges_of_unlike_sites_e": {"Ga1": -0.64, "Ga2": -0.71}, "mean_basin_volumes_Å3": {"Mg": 6.6, "Ag": 26.1, "Ga": 23.2}}, "structure": {"cell": {"a": 6.422, "b": 8.875, "c": 15.286}, "sites": [["Mg", "8f", 0.25, 0.25, 0.25], ["Mg", "8g", 0.2441, 0, 0], ["Ag", "8i", 0, 0, 0.1682], ["Ga", "8i", 0, 0, 0.3367], ["Ga", "16m", 0, 0.2485, 0.4171]], "relaxed_in": "r²SCAN", "starting_structure": "a calculated one from the Alexandria database"}, "ground_state": {"method": "r²SCAN", "program": "our DFT code", "energy_above_hull_meV_per_atom": 39, "magnetic_order": "none"}, "run_times": {"this_property": ["Our DFT code, r²SCAN single point with Bader charges (12 atoms, 384 k-points): 44 s on 4 vCPUs (Intel Xeon)."]}}